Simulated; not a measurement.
{"material": "amorphous SiO₂", "defect": "Ta in place of Si", "method": "These results are calculated by density functional theory, in the hybrid HSE06 unless a key names another functional. The film is modelled by 6 periodic cells, with no surface, which were chosen from 12 for a low energy, a wide gap and few dangling bonds. First the learned potential PET-MAD-S 1.6 quenched them from the melt at about 80 K/ps, with springs to keep hot anions from pairing. r²SCAN then aged each by keeping whichever of over 100 local disturbances lowered it, and r²SCAN+rVV10 relaxed it to zero stress. Plain r²SCAN then relaxed its atoms once more. Each site is a random Si atom of a cell. The film only relaxes about the defect, and isn't melted or annealed with it, so an impurity that was there during growth may be bonded otherwise. Our plane-wave PAW DFT code relaxed each charge at fixed volume and spin, first in r²SCAN (500 eV) from distorted starts and from the neighbouring charges' structures, and then in HSE06 (450 eV) from the best of those, at the k-point (¼, ¼, ¼), with Γ too for the band edges. Spin–orbit coupling and zero-point motion are left out. Charged cells have Kumagai and Oba's correction, and vertical levels that of Gake et al., both in our own code, with the film's dielectric constants from perturbation theory in r²SCAN, at Γ in one to three of its cells.", "known_error": "In our tests, mostly on vacancies, H and main-group guests in oxides and nitrides, a site's thermodynamic level in HSE06 moved by 0.05 eV in VASP at the same structures (root mean square), by 0.2 in a cell four times as large, and by 0.2 with 60% more starts, which moved a mean of six sites by 0.1. Most hardly moved, and a few by 1 eV or more. Those starts moved HSE06's vertical levels by 0.4 eV, and formation energies in both HSE06 and r²SCAN by 0.2, apart from two sites in Si₃N₄. Where we compared them, HSE06's gaps of such cells lay from about 1.5 eV under measured ones (SiO₂ and AlN) to about 1 over (Nb₂O₅), so whether a level near an edge is in a real film's gap isn't settled.", "check_against_measurements": "In HSE06, eleven vertical levels in amorphous oxides were 0.9 eV from measured absorption, photoemission and detrapping energies (root mean square), which misses our bar of 0.6, though an absorption also has the attraction that these leave out. The error in a change was 1.2 eV, against 2.1 for predicting none. HSE06's thermodynamic levels in two silicate glasses failed against redox potentials in melts: under 80% of pairs were in order, and changes were worse than predicting none. A melt compensates each charge and these cells don't, and the errors follow the defect's charge, by about 1 eV for each unit.", "warnings": ["Some of these results are doubtful; see the notes after them."], "definitions": "A level is the Fermi level at which two relaxed charges are equal in energy, whatever barrier lies between them. A vertical level keeps the atoms of its first charge, and has no attraction between electron and hole. Each method's edges are its own highest filled and lowest empty levels of the same cell with nothing added. They can be tail states, and they and the film's own traps can lie on the miscoordinated atoms that a fast quench leaves. U is the level at which a charge gains an electron less that at which it loses one. It is given only at sites where every carrier is on or beside the defect, and the spin on the Ta changes in both steps with no bond between anions made or broken, so its mean needn't be the difference of the mean levels. A carrier counts as spread if under about half of it lies in a sphere of 15 atoms' volume. So small a cell can't hold a shallow, hydrogen-like state. A state with no unpaired electron is spin-restricted. Each method has its own state of each charge, which is the lowest that it found, except that one with a spread carrier has to be 0.7 eV lower to count, and one with a carrier trapped elsewhere 0.5 eV. Charges that weren't tried can be lower, as the film itself can trap further carriers. A bond is any contact within 0.45 Å of the covalent radii's sum that no third atom bridges at over 80°. Formation energies have the Fermi level at the method's own valence edge, and exchange atoms with bcc Ta and Si. They leave out what the glass itself gained, where undoing the defect shows a gain. If the Ta held all the change, its formal valence would be the charge plus 4.", "charges_tried": ["+1", "0", "−1"], "sites": 6, "levels": [{"charges": "+1/0", "above_valence_edge_in_hse06_ev": {"mean": 4.64, "standard_deviation": 0.17, "sites": 6}, "below_conduction_edge_in_hse06_ev": {"mean": 2.85, "standard_deviation": 0.19, "sites": 6}, "above_valence_edge_by_site_in_hse06_ev": [4.44, 4.65, 4.84, 4.64, 4.45, 4.82], "above_valence_edge_in_r2scan_ev": {"mean": 3.78, "standard_deviation": 0.18, "sites": 6}}, {"charges": "0/−1", "above_valence_edge_in_hse06_ev": {"mean": 6.06, "standard_deviation": 0.34, "sites": 6}, "below_conduction_edge_in_hse06_ev": {"mean": 1.43, "standard_deviation": 0.32, "sites": 6}, "above_valence_edge_by_site_in_hse06_ev": [6.47, 6.23, 5.61, 6.16, 6.24, 5.69], "above_valence_edge_in_r2scan_ev": {"mean": 5.15, "standard_deviation": 0.34, "sites": 6}}], "vertical_levels": [{"from_charge": "+1", "to_charge": "0", "above_valence_edge_in_hse06_ev": {"mean": 6.28, "standard_deviation": 0.21, "sites": 6}, "below_conduction_edge_in_hse06_ev": {"mean": 1.21, "standard_deviation": 0.2, "sites": 6}, "above_valence_edge_by_site_in_hse06_ev": [6.33, 6.23, 6.66, 6.16, 6.05, 6.29]}, {"from_charge": "0", "to_charge": "+1", "above_valence_edge_in_hse06_ev": {"mean": 3.0, "standard_deviation": 0.23, "sites": 6}, "below_conduction_edge_in_hse06_ev": {"mean": 4.49, "standard_deviation": 0.25, "sites": 6}, "above_valence_edge_by_site_in_hse06_ev": [2.62, 3.15, 3.03, 3.14, 2.87, 3.22]}, {"from_charge": "0", "to_charge": "−1", "above_valence_edge_in_hse06_ev": {"mean": 7.89, "standard_deviation": 0.21, "sites": 6}, "below_conduction_edge_in_hse06_ev": {"mean": -0.4, "standard_deviation": 0.23, "sites": 6}, "above_valence_edge_by_site_in_hse06_ev": [7.58, 7.94, 7.87, 8.01, 7.74, 8.19], "notes_on_hse06": ["At all 6 sites it lies within the conduction band."]}, {"from_charge": "−1", "to_charge": "0", "above_valence_edge_in_hse06_ev": {"mean": 3.17, "standard_deviation": 1.24, "sites": 6}, "below_conduction_edge_in_hse06_ev": {"mean": 4.32, "standard_deviation": 1.21, "sites": 6}, "above_valence_edge_by_site_in_hse06_ev": [5.39, 2.64, 2.67, 3.76, 2.65, 1.91]}], "u_by_charge_in_hse06_ev": {"0": {"mean": 1.42, "standard_deviation": 0.51, "sites": 6}}, "states_in_hse06": [{"charge": "+1", "sites_where_it_is_the_lowest_of_the_charges_tried_somewhere_in_the_gap": 6, "sites_by_unpaired_electrons": {"0": 6}, "bonds_of_the_added_Ta": {"O": {"mean_number": 4.2, "mean_length_angstrom": 1.86}}, "formation_energy_in_r2scan_ev": {"mean": -1.7, "standard_deviation": 0.23, "sites": 6}}, {"charge": "0", "sites_by_where_its_carriers_lie": {"on or beside the defect": 6}, "sites_where_it_is_the_lowest_of_the_charges_tried_somewhere_in_the_gap": 6, "sites_by_unpaired_electrons": {"1": 6}, "sites_by_element_with_most_spin": {"Ta": 6}, "spin_on_the_added_Ta_where_the_state_has_unpaired_electrons": {"mean": 0.73, "standard_deviation": 0.02, "sites": 6}, "bonds_of_the_added_Ta": {"O": {"mean_number": 4.0, "mean_length_angstrom": 1.9}}, "formation_energy_in_r2scan_ev": {"mean": 2.08, "standard_deviation": 0.37, "sites": 6}}, {"charge": "−1", "sites_by_where_its_carriers_lie": {"on or beside the defect": 6}, "sites_where_it_is_the_lowest_of_the_charges_tried_somewhere_in_the_gap": 6, "sites_by_unpaired_electrons": {"0": 6}, "bonds_of_the_added_Ta": {"O": {"mean_number": 4.0, "mean_length_angstrom": 1.92}, "Si": {"mean_number": 0.7, "mean_length_angstrom": 2.68}}, "formation_energy_in_r2scan_ev": {"mean": 7.22, "standard_deviation": 0.24, "sites": 6}}], "film": {"cells": 6, "atoms_in_a_cell": {"O": 72, "Si": 36}, "atoms_of_all_its_cells_by_number_of_bonds_in_r2scan": {"O": {"2": 432}, "Si": {"4": 216}}, "density_in_r2scan_rvv10_g_per_cm3": 2.26, "static_dielectric_constant_in_r2scan": 3.8, "electronic_dielectric_constant_in_r2scan": 2.14, "gap_in_hse06_ev": 7.49, "gap_in_r2scan_ev": 6.37, "cells_found_to_trap_one_hole_stably_with_nothing_added_in_hse06": "2 of 6", "cells_found_to_trap_one_electron_stably_with_nothing_added_in_hse06": "1 of 6"}, "notes_on_the_results": {"warnings": ["HSE06 often shares a hole between two O in silica, as at five of our six sites of Al there, where spin resonance finds it on one."]}, "run_times": ["a batch of r²SCAN relaxations in our DFT code, 72 runs (108 atoms): 15 to 497 s each on 16 vCPUs (AMD EPYC, Intel Xeon).", "a batch of r²SCAN single points in our DFT code, 6 runs (108 atoms): 9 to 12 s each on 16 vCPUs (AMD EPYC).", "a batch of HSE06 relaxations in our DFT code, 30 runs (108 atoms): 61 to 646 s each on 16 vCPUs (AMD EPYC).", "a batch of HSE06 single points in our DFT code, 12 runs (108 atoms): 28 to 725 s each on 16 vCPUs (AMD EPYC)."]}